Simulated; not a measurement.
{"material": "amorphous As₂₇Si₂₃Se₅₀", "family": "infrared chalcogenide glasses", "design": {"base": "Se", "second": "As", "second_percent": 27, "third": "Si", "third_percent": 23, "fourth": null, "fourth_percent": 0}, "nominal_atomic_percent": {"As": 27.0, "Se": 50.0, "Si": 23.0}, "method": "One cell of this glass, which learned potentials quenched from the melt and DFT then relaxed. One cell's values scatter about the glass's. The melts were cooled under a load, which was chosen to bring six trial glasses near their measured densities. So fast a quench leaves more disorder than a real glass has, and the composition may really crystallise or unmix. VASP then calculated the cells in r²SCAN+rVV10 at one k-point, without spin. A cell counts as relaxed if no force is over 0.15 eV/Å. A learned potential proposes how the ions follow a strain or a field, and directions in which it slides are pinned. That can leave one cell's modulus a fifth too high. The moduli are Voigt's averages, an upper bound. Neighbours are counted within 0.4 Å of the sum of their covalent radii but not across four-membered rings, and their means are over the atoms. The mean bond length averages each kind of bond's median. The formation energy is from the elements' crystals and molecules, whose runs had their own cutoff and k-meshes, with no correction. The electrons' responses are plain r²SCAN's. The spectrum is of independent electrons on a finer mesh, with the empty bands raised by HSE06's shift. Tauc's line is fitted where α is 100,000 to 400,000 per cm. The index is at 1550 nm, from that spectrum alone. The index leaves out the defects' absorption, below the Tauc gap or under 0.25 eV in r²SCAN. A nearly gapless cell's index can be a fifth from the others'.", "check_against_measurements": {"summary": "Against measurements on chalcogenide films and glasses, this method's mean error, and its root-mean-square error in a change, were: density 3% low and 4% (32 cases, and 1 with no value); Young's modulus 14% low and 20% (32 cases); index 7% high and 11% (18 cases); dielectric constant κ 4% high and 24% (8 cases, and 2 with no value); Tauc gap 22% low and 29% (27 cases). Over amorphous materials of all sorts, they were 1% high and 2% for 50 bond lengths, and 1% high and 13% for 53 coordination numbers. Between like materials the Tauc gap did no better than predicting no change. There were too few cases to judge dielectric constant κ. No formation energy or thermal conductivity was compared.", "properties": {"density": {"bar": "met", "least_change_taken_as_resolved": "10%"}, "Young's modulus": {"bar": "missed, with an error in a change of 20%, against a bar of 13% and 44% for predicting no change", "least_change_taken_as_resolved": "22%"}, "refractive index": {"bar": "missed, with an error in a change of 11%, against a bar of 3.5% and 22% for predicting no change", "least_change_taken_as_resolved": "13%"}, "mean bond length": {"bar": "missed, with an error in a change of 2.7% among films, against a bar of 2% and 22% for predicting no change", "least_change_taken_as_resolved": "4%"}, "mean coordination number": {"bar": "missed, with an error in a change of 13% (15% among films), against a bar of 10% and 69% for predicting no change", "least_change_taken_as_resolved": "17%"}}, "failed": {"Tauc gap, between like materials": "an error in a change of 29%, against a bar of 9% and 24% for predicting no change"}}, "atoms_in_the_cell": {"As": 28, "Se": 51, "Si": 23}, "density_g_per_cm3": 3.915, "youngs_modulus_gpa": 17.243, "mean_coordination": 2.725, "mean_bond_length_angstrom": 2.359, "formation_energy_ev_per_atom": -0.224, "bulk_modulus_gpa": 14.165, "shear_modulus_gpa": 6.647, "failures": [], "structure_from_the_learned_potential": {"cubic_cell_side_angstrom": 14.246, "positions_angstrom": {"As": [[7.048, 3.012, 14.202], [0.777, 7.472, 4.376], [6.081, 5.005, 1.139], [12.818, 2.649, 9.968], [3.686, 10.058, 9.608], [7.005, 1.675, 10.027], [11.36, 9.488, 5.502], [4.611, 11.167, 11.65], [7.972, 5.143, 2.711], [6.762, 3.573, 4.25], [2.261, 8.1, 2.509], [4.221, 4.939, 12.458], [2.238, 5.709, 1.8], [0.247, 11.8, 5.894], [6.025, 8.011, 12.181], [6.539, 8.205, 0.345], [5.807, 1.494, 1.506], [0.941, 4.642, 7.471], [2.638, 4.82, 5.602], [0.949, 5.046, 3.839], [0.577, 8.574, 0.723], [6.625, 5.581, 12.06], [0.176, 6.101, 0.395], [3.472, 2.456, 5.762], [6.825, 13.577, 10.885], [4.792, 3.496, 2.651], [13.369, 9.771, 7.016], [3.712, 7.357, 12.78]], "Se": [[5.154, 10.7, 4.032], [10.616, 4.767, 12.231], [8.192, 8.896, 4.009], [1.385, 11.262, 3.912], [6.335, 10.611, 0.665], [10.927, 0.236, 2.591], [13.1, 3.95, 6.41], [2.753, 9.04, 6.555], [3.605, 13.948, 3.213], [3.542, 2.662, 9.585], [8.897, 7.748, 0.19], [1.656, 11.32, 9.597], [6.453, 5.196, 9.668], [3.683, 12.737, 6.768], [6.307, 9.25, 7.292], [0.383, 0.258, 11.73], [9.923, 4.032, 8.478], [11.286, 13.856, 13.029], [2.186, 2.139, 0.076], [9.347, 2.793, 0.572], [0.028, 3.931, 11.423], [7.654, 12.268, 9.042], [10.171, 3.187, 4.477], [4.963, 7.071, 4.333], [10.132, 11.165, 1.322], [12.675, 13.08, 5.036], [3.115, 6.452, 8.971], [7.344, 1.413, 7.663], [12.301, 11.445, 8.351], [9.218, 12.675, 5.901], [11.778, 8.127, 12.51], [7.36, 1.332, 3.376], [12.911, 9.322, 1.94], [13.282, 11.155, 12.381], [0.163, 13.21, 1.079], [8.07, 6.145, 6.215], [4.435, 13.38, 10.707], [0.823, 0.692, 8.141], [10.849, 0.237, 8.378], [8.057, 13.66, 0.032], [8.872, 10.76, 12.055], [2.724, 11.035, 13.153], [0.312, 1.76, 3.521], [9.157, 1.542, 11.188], [11.522, 7.161, 4.922], [9.953, 9.157, 7.429], [9.022, 7.56, 10.462], [13.01, 2.388, 0.304], [0.664, 8.292, 11.224], [12.547, 5.669, 1.822], [12.602, 6.514, 9.267]], "Si": [[8.321, 11.379, 14.195], [4.713, 9.011, 5.635], [13.486, 13.257, 13.235], [12.987, 7.428, 3.199], [8.152, 8.428, 6.262], [7.224, 6.816, 4.196], [2.86, 7.997, 10.652], [10.217, 13.379, 0.738], [1.084, 10.506, 11.646], [9.565, 2.058, 2.746], [8.695, 13.845, 7.808], [0.347, 2.236, 12.905], [9.544, 8.628, 12.427], [2.141, 2.576, 7.745], [11.295, 12.875, 6.842], [0.448, 1.236, 1.309], [3.484, 12.075, 4.571], [1.694, 13.741, 6.441], [10.531, 3.243, 10.54], [12.18, 4.387, 8.447], [11.058, 6.605, 10.963], [4.236, 4.821, 10.096], [2.157, 0.877, 4.556]]}}, "structure_relaxed_by_dft": {"cubic_cell_side_angstrom": 14.215, "positions_angstrom": {"As": [[6.894, 3.041, 14.146], [0.706, 7.393, 4.47], [5.936, 5.019, 1.132], [12.767, 2.589, 9.924], [3.711, 10.028, 9.569], [6.963, 1.668, 10.057], [11.333, 9.501, 5.482], [4.634, 11.071, 11.657], [7.891, 5.073, 2.681], [6.659, 3.549, 4.23], [2.204, 8.053, 2.616], [4.188, 4.922, 12.48], [2.166, 5.668, 1.821], [0.179, 11.805, 5.892], [6.026, 8.006, 12.185], [6.507, 8.24, 0.389], [5.745, 1.458, 1.507], [0.991, 4.686, 7.442], [2.625, 4.787, 5.529], [0.851, 4.988, 3.823], [0.51, 8.61, 0.842], [6.618, 5.554, 12.222], [0.092, 6.138, 0.42], [3.492, 2.432, 5.694], [6.85, 13.503, 10.886], [4.672, 3.441, 2.622], [13.28, 9.871, 7.102], [3.702, 7.355, 12.738]], "Se": [[5.11, 10.574, 4.01], [10.596, 4.701, 12.216], [8.178, 8.85, 3.996], [1.364, 11.116, 3.969], [6.387, 10.653, 0.737], [11.012, 0.434, 2.535], [13.104, 3.913, 6.415], [2.745, 8.945, 6.593], [3.599, 13.816, 3.186], [3.685, 2.627, 9.49], [8.88, 7.766, 0.271], [1.669, 11.293, 9.573], [6.565, 5.102, 9.831], [3.676, 12.659, 6.758], [6.286, 9.252, 7.278], [0.433, 0.219, 11.632], [9.868, 4.023, 8.456], [11.317, 13.858, 12.968], [2.263, 2.095, 0.007], [9.202, 2.824, 0.52], [0.078, 3.898, 11.314], [7.76, 12.303, 9.001], [10.059, 3.326, 4.448], [4.971, 6.987, 4.31], [10.171, 11.253, 1.379], [12.606, 13.017, 4.868], [3.251, 6.41, 8.916], [7.172, 1.466, 7.663], [12.174, 11.64, 8.299], [9.096, 12.729, 5.784], [11.79, 8.03, 12.58], [7.362, 1.335, 3.355], [12.822, 9.312, 2.093], [13.238, 11.102, 12.314], [0.19, 13.141, 1.034], [8.07, 6.139, 6.259], [4.472, 13.293, 10.695], [0.859, 0.737, 8.1], [10.786, 0.506, 8.031], [8.102, 13.706, 0.047], [8.907, 10.743, 12.077], [2.732, 10.899, 13.135], [0.394, 1.743, 3.449], [9.175, 1.431, 11.082], [11.451, 7.139, 5.052], [9.912, 9.251, 7.42], [9.038, 7.557, 10.504], [13.068, 2.394, 0.239], [0.673, 8.208, 11.134], [12.437, 5.661, 1.85], [12.554, 6.477, 9.229]], "Si": [[8.359, 11.417, 14.207], [4.688, 8.909, 5.637], [13.5, 13.2, 13.149], [12.889, 7.369, 3.291], [8.137, 8.425, 6.262], [7.233, 6.758, 4.218], [2.881, 7.96, 10.579], [10.27, 13.449, 0.739], [1.085, 10.43, 11.6], [9.521, 2.142, 2.717], [8.628, 13.931, 7.695], [0.425, 2.209, 12.801], [9.566, 8.609, 12.476], [2.205, 2.602, 7.702], [11.202, 12.959, 6.669], [0.517, 1.199, 1.241], [3.451, 11.957, 4.571], [1.7, 13.697, 6.423], [10.495, 3.201, 10.507], [12.135, 4.345, 8.427], [11.064, 6.559, 10.978], [4.309, 4.778, 10.113], [2.184, 0.81, 4.526]]}}, "run_times": ["melt and quench on a learned NEP in LAMMPS, and an anneal on PET-MAD-S 1.6, 6 runs (96 to 102 atoms): 1,223 to 1,539 s each on 4 vCPUs (AMD EPYC).", "r²SCAN+rVV10 relaxation in VASP, 6 runs (96 to 102 atoms): 349 to 1,909 s each on 16 vCPUs (AMD EPYC, Intel Xeon).", "r²SCAN response to a field in VASP, 4 runs (96 to 102 atoms): 1,019 to 3,028 s each on 16 vCPUs (AMD EPYC, Intel Xeon).", "r²SCAN+rVV10 force constants in VASP, 4 runs (96 to 102 atoms): 541 to 732 s each on 16 vCPUs (AMD EPYC).", "r²SCAN+rVV10 elastic constants in VASP, 6 runs (96 to 102 atoms): 704 to 1,163 s each on 16 vCPUs (AMD EPYC, Intel Xeon).", "HSE06 levels in VASP, 4 runs (96 to 102 atoms): 160 to 220 s each on 16 vCPUs (AMD EPYC, Intel Xeon).", "r²SCAN optical spectrum in VASP, 4 runs (96 to 102 atoms): 395 to 635 s each on 16 vCPUs (AMD EPYC, Intel Xeon)."]}